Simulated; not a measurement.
{"property": "migration barrier of a dopant or an impurity", "host": "SiC", "host_structure": "4H", "guest": "Ru", "defect": "interstitial Ru", "charge": 2, "unpaired_electrons": 0, "choice_of_charge": "A rough first look in r²SCAN tried the charges +4, +3, +2, +1 and 0, and set aside +4 and +3, for which it had no lowest form that held its carriers. This one was taken as the lowest of the rest over part of the gap. It needn't be the stable one at a given Fermi level.", "definition": "The highest point of the lowest path that was found on which the guest can travel without end in at least one direction, counted from the defect's lowest form (a form is a relaxed local minimum), at a fixed charge and spin. As for diffusion in equilibrium, the path needn't pass through that form, though a guest that starts there has to get out of it first. The guest may take a host atom's site while that atom stays beside it (within 3.3 Å for the lowest form, unless the path has a lower one, and about 4.7 Å on the way, or 0.3 Å more in the larger cell). It leaves out the energy to form the defect, and any trapping at others.", "method": "Plane-wave PAW DFT in our DFT code, on the host's r²SCAN lattice, with the supercell fixed and all atoms free. Forms were relaxed from many starts and joined by climbing-image elastic bands, in r²SCAN at 420 eV, in 96 sites with one mean-value k-point. The search then went on from its low forms and hops in 400 sites with one mean-value k-point. In all it took 123 relaxations and 95 bands in r²SCAN. r²SCAN's barrier is from single points on the deciding structures, at 520 eV with 2×2×2 k-points. HSE06's adds to each of those the change from r²SCAN to HSE06 in the 96-site cell, where both relaxed the forms and the bands. HSE06 had no search of its own. The barrier has no spin polarisation. Single points at 420 eV, with the searches' k-points, then tested the lowest form and the highest saddle against r²SCAN's triplet and, if that lay under 2.5 eV above, against a start with opposite spins. Warnings about magnetism can come from those. A charged cell has a uniform background, and no correction, which would nearly cancel in a barrier. There is no zero-point, thermal, spin–orbit or added dispersion term.", "known_errors": "Against measured barriers of interstitials, r²SCAN missed 13 in covalent semiconductors, mostly silicon, by 0.11 eV on average (at worst 0.75 too low); 5 of H, Li and He in TiO₂, SnO₂ and In₂O₃ by 0.42 eV on average (at worst 1.15 too low); and 10 loosely measured ones, most in nitrides, by 0.43 eV on average (at worst 1.15 too low). HSE06 did about as well. None was of a halogen or in HfO₂, ZrO₂ or Al₂O₃, and a measured barrier can include trapping or be along a harder direction. The search can miss a lower form or path. A second one, with other random starts and twice the effort, moved 3 of 97 barriers by over 0.1 eV. VASP, on the same structures, came within 0.02 eV of 18 r²SCAN barriers of closed-shell defects in hosts with a gap, on average, and 0.11 at worst.", "migration_barrier_eV": {"r2SCAN": 3.26, "HSE06": 3.45}, "r2SCAN_barrier_is_for_travel": "within the (0 0 1) plane", "directions": {"about": "These are r²SCAN's as relaxed, and those by extent count from form A. Directions and planes are in the conventional cell, and stand for their equivalents, which together may span more dimensions than one path does. All but the lowest had a lighter search, and so are upper bounds.", "r2SCAN_barriers_by_extent_of_travel_eV": {"within the (0 0 1) plane": 3.25, "in all three dimensions": 4.07}}, "path": {"about": "Structures and energies here are r²SCAN's as relaxed, before the final single points, and energies count from form A. A letter stands for all of a form's copies by symmetry, and a hop may be taken either way. Up to five of the lowest forms are listed, with those on the path. Other atoms than those named may lie well off their sites.", "forms": {"A": {"r2SCAN_energy_eV": 0.0, "is": "Ru between the sites. Nearest to the guest are 3 Si at 2.16 Å, 6 C at 2.19 to 2.22 Å and at least 3 Si at 2.65 Å."}, "B": {"r2SCAN_energy_eV": 0.14, "is": "Ru between the sites. Nearest to the guest are 4 Si at 2.15 Å and 6 C at 2.21 Å."}, "C": {"r2SCAN_energy_eV": 1.67, "is": "Ru between the sites. Nearest to the guest are 1 C at 1.71 Å."}, "D": {"r2SCAN_energy_eV": 1.74, "is": "Ru between the sites. Nearest to the guest are 1 C at 1.71 Å."}, "E": {"r2SCAN_energy_eV": 2.17, "is": "Ru between the sites. Nearest to the guest are 1 C at 1.73 Å."}}, "hops": [{"hop": 1, "between": ["B", "D"], "largest_moves": "Ru by 1.8 Å", "r2SCAN_energies_along_it_eV": [0.14, 0.55, 1.6, 3.25, 2.87, 2.4, 1.76], "is_the_highest": true, "its_moments_or_occupations_change_on_the_way": true}], "a_sequence_of_hops_that_repeats": [1, 1], "at_the_highest_saddle": "Nearest to the guest are 1 C at 1.84 Å, 1 C at 2.08 Å and 2 Si at 2.13 to 2.26 Å.", "r2SCAN_top_of_the_lowest_path_found_that_passes_through_A_as_relaxed_eV": 3.6}, "r2SCAN_as_relaxed_by_sites_in_the_supercell_eV": {"96": 3.35, "400": 3.25, "96, for the larger cell's form and saddle": 3.34}, "structures": {"about": "The cells are the host's r²SCAN ones. The atoms are those within 4.5 Å of the guest, in Å from it, as r²SCAN relaxed them. The saddle needn't lie beside the lowest form.", "space_group": "P6_3mc (186)", "conventional_cell_ang": [[3.078, 0.0, 0.0], [-1.539, 2.665, 0.0], [0.0, 0.0, 10.077]], "supercell_ang": [[15.388, 0.0, 0.0], [-7.694, 13.326, 0.0], [0.0, 0.0, 20.153]], "lowest_form": ["Ru 0.00 0.00 0.00", "Si 0.00 -2.02 -0.76", "Si -1.75 1.01 -0.76", "Si 1.75 1.01 -0.76", "C -1.56 0.90 1.24", "C 1.56 0.90 1.24", "C 0.00 -1.80 1.24", "C -1.55 -0.90 -1.31", "C 0.00 1.79 -1.31", "C 1.55 -0.90 -1.31", "Si -1.60 -0.92 1.90", "Si 1.60 -0.92 1.90", "Si 0.00 1.84 1.90", "Si -3.10 -1.79 -0.66", "Si 3.10 -1.79 -0.66", "Si 0.00 3.58 -0.66", "Si -1.54 -0.89 -3.23", "Si 0.00 1.77 -3.23", "Si 1.54 -0.89 -3.23", "C -3.09 -1.79 1.22", "C 3.09 -1.79 1.22", "C 0.00 3.57 1.22", "C 0.00 0.00 -3.83", "C 0.00 -3.68 -1.37", "C 3.19 1.84 -1.37", "C -3.19 1.84 -1.37", "Si -3.11 1.80 1.85", "Si 3.11 1.80 1.84", "Si 0.00 -3.59 1.85", "C 0.00 1.78 3.75", "C 1.54 -0.89 3.75", "C -1.54 -0.89 3.75", "Si 0.00 0.00 4.38"], "highest_saddle": ["Ru 0.00 0.00 0.00", "C -0.42 -1.09 1.43", "C 1.34 0.07 -1.58", "Si -0.35 -1.06 -1.81", "Si -0.45 1.15 1.89", "C -1.89 0.00 -1.40", "C 1.19 1.80 1.09", "Si 1.26 1.90 -0.88", "Si -1.85 1.80 -0.75", "Si 1.23 -1.83 1.81", "C -1.98 1.89 1.15", "C 2.70 -0.87 1.08", "Si 2.78 -0.88 -0.82", "C -0.33 2.71 -1.44", "C -0.35 -2.84 -1.58", "Si -2.01 -1.86 1.82", "Si 2.73 0.91 1.74", "Si -3.43 -0.90 -0.76", "Si 1.30 0.06 -3.43", "C -3.44 -0.87 1.12", "C -0.37 0.92 3.70", "Si 1.21 -3.57 -0.81", "Si -1.96 0.07 -3.35", "C 1.17 -3.55 1.08", "C -0.34 -0.91 -3.83", "Si -3.46 0.92 1.76", "C 2.73 -2.66 -1.44", "Si -1.90 -3.58 -0.80", "C 2.79 2.72 -1.44", "Si 1.18 3.60 1.73", "C -1.91 -3.58 1.09", "C 1.20 -1.78 3.68", "Si -0.34 2.70 -3.33", "Si -0.37 -0.90 4.27", "Si -1.94 3.64 1.76", "Si -0.34 -2.87 -3.44"]}, "warnings_in_any_run_including_those_set_aside": {"cutoff_below_recommended": "The cutoff of 420 eV is below the recommended 500 eV.", "changed_spin": "The magnetic moment of an atom or the cell changed by 0.1 Bohr magnetons between two SCF runs.", "neb_electronic_states": "The barrier may be based on energies from two different electronic states.", "neb_end_point": "The last end point has a residual force of 0.0761 eV/Å, so the barrier from this end point is underestimated.", "barrier_in_doubt": "The path is highest at an end point, so it has no barrier, to the accuracy of force_tolerance.", "lost_moment": "An atom or the cell lost its initial magnetic moment."}, "run_times": ["a first look at one charge, with several r²SCAN relaxations side by side, in our DFT code (97 atoms): 278 s on 16 vCPUs (AMD EPYC).", "a stretch of the search, which is many r²SCAN relaxations and elastic bands, in our DFT code, 4 runs (97 to 401 atoms): 2,207 to 6,529 s each on 16 vCPUs (AMD EPYC).", "r²SCAN single point, in our DFT code, 3 runs (97 atoms): 15 to 16 s each on 16 vCPUs (AMD EPYC).", "r²SCAN single point, at the higher cutoff and on the finer mesh, in our DFT code, 3 runs (401 atoms): 286 to 463 s each on 16 vCPUs (AMD EPYC).", "relaxations in r²SCAN and then in HSE06, in our DFT code, 2 runs (97 atoms): 63 to 75 s each on 16 vCPUs (AMD EPYC).", "elastic bands in r²SCAN and then in HSE06, with their ends' relaxations, in our DFT code (97 atoms): 793 s on 16 vCPUs (AMD EPYC).", "HSE06 single point, in our DFT code (97 atoms): 44 s on 16 vCPUs (AMD EPYC).", "r²SCAN single points that test a closed shell against spin-polarised states, in our DFT code (401 atoms): 807 s on 16 vCPUs (AMD EPYC).", "r²SCAN and HSE06 single points that test a closed shell against spin-polarised states, in our DFT code, 2 runs (97 atoms): 240 to 269 s each on 16 vCPUs (AMD EPYC)."]}